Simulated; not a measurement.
{"formula": "KBiGa2I6", "space_group": "R3", "property": "relaxed structure and formation energy", "method": {"name": "r²SCAN+rVV10", "program": "dft"}, "notes": ["The values with spin–orbit coupling rest on a further run, with no atom moved. All the others leave it out. In our tests on four compounds of Pb, formation energies lay 0.12 eV per atom below measured enthalpies on average without the coupling, and 0.03 below with it.", "The hull is built from a list of measured and predicted phases of these elements, in the same method. Most of those were relaxed by a learned potential and then loosely by DFT, which in a few left the potential's cell as it was.", "Without spin–orbit coupling, which lowers free atoms of Tl, Pb, Bi and Po, the cohesive energy is too high.", "A label such as Ga1 counts that element's sites, in the structure's order.", "Our list of phases has no other structure of this formula, so none was compared.", "Without spin–orbit coupling, the gap in r²SCAN+rVV10 of a compound of Pb, Bi or Po can be far wider than the real one, as it is in PbTe and Bi₂Te₃.", "With spin–orbit coupling a gap in r²SCAN+rVV10 is usually too narrow, so it needn't be nearer the real one than the gap without."], "values": {"formation_energy_eV_per_atom": -0.618, "energy_above_hull_meV_per_atom": 119, "cohesive_energy_eV_per_atom": 2.44, "band_gap_eV": 1.52, "gap_is_direct": false, "least_direct_gap_eV": 1.6, "density_g_per_cm3": 4.59, "volume_Å3_per_atom": 41.54, "magnetic_order": "none", "formation_energy_with_spin_orbit_eV_per_atom": -0.581, "band_gap_with_spin_orbit_eV": 0.66, "least_direct_gap_with_spin_orbit_eV": 0.8, "dimensions_of_bonding": 3, "is_polar": true, "nearest_neighbours_Å": {"Bi–I": 3.07, "Ga–I": 3.14, "K–I": 3.46}, "neighbours": {"K": "6 I (3 at 3.46 and 3 at 3.55 Å) [KI₆ octahedron, angles 87 to 98°]", "Bi": "6 I (3 at 3.07 and 3 at 3.12 Å) [BiI₆ octahedron, angles 86 to 93°]", "Ga1": "6 I (3 at 3.16 and 3 at 3.26 Å) [GaI₆ octahedron, angles 82 to 98°]", "Ga2": "6 I (3 at 3.14 and 3 at 3.34 Å) [GaI₆ octahedron, angles 84 to 94°]", "I1": "1 Bi at 3.07 Å, 2 Ga at 3.16 and 3.34 Å and 1 K at 3.55 Å", "I2": "1 Bi at 3.12 Å, 2 Ga at 3.14 and 3.26 Å and 1 K at 3.46 Å"}, "shortest_distances_of_other_pairs_Å": {"K–Ga": 3.97}, "lowest_mixture_of_other_formulas": [{"formula": "KGaI3", "space_group": "P2_1/c", "share_of_atoms": 0.5, "formation_energy_eV_per_atom": -1.038, "structure_is_from": "OQMD"}, {"formula": "GaI2", "space_group": "C2/m", "share_of_atoms": 0.3, "formation_energy_eV_per_atom": -0.499, "structure_is_by_analogy": true}, {"formula": "BiI3", "space_group": "R-3", "share_of_atoms": 0.133, "formation_energy_eV_per_atom": -0.513, "structure_is_from": "the Materials Project"}, {"formula": "Bi", "share_of_atoms": 0.067}], "energy_above_that_mixture_meV_per_atom": 119}, "structure": {"cell": {"a": 7.987, "c": 22.558}, "sites": [["K", "3a", 0, 0, 0], ["Bi", "3a", 0, 0, 0.4944], ["Ga", "3a", 0, 0, 0.3145], ["Ga", "3a", 0, 0, 0.8239], ["I", "9b", -0.0157, 0.3108, 0.5705], ["I", "9b", 0.0073, 0.6278, 0.0761]], "relaxed_in": "r²SCAN+rVV10", "before_relaxation": {"source": "a calculated one from the Alexandria database", "space_group": "R3", "cell": {"a": 8.27, "c": 22.782}, "sites": [["K", "3a", 0, 0, 0], ["Bi", "3a", 0, 0, 0.4882], ["Ga", "3a", 0, 0, 0.3038], ["Ga", "3a", 0, 0, 0.8144], ["I", "9b", 0.0026, 0.3174, 0.5625], ["I", "9b", 0.0215, 0.6286, 0.0682]]}}, "notes_on_the_results": {"notes": ["DFT reaches this structure both by itself and after a learned potential has taken the relaxation's first steps. No distortion of lower symmetry was looked for, except any that an order of spins or orbitals brings, so the crystal may be unstable against one.", "Through its 6 I, Bi shares a face with 1 Ga, edges with 3 Ga, and corners with 3 Ga. Through its 6 I, Ga1 shares a face with 1 Bi, and corners with 3 Bi and 6 Ga (Ga–I–Ga 127 to 144°). Through its 6 I, Ga2 shares edges with 3 Bi, and corners with 6 Ga (Ga–I–Ga 127 to 144°). That count leaves out K.", "The formation energy is relative to bcc K, rhombohedral Bi, α-Ga and solid I₂.", "The GaI₂ in the mixture lies 15 meV per atom below a measured form, which is in space group R3c (COD 1537330).", "No moments survive from a start with parallel spins.", "The band gap is indirect, from Γ to a point near k = (0.11, 0.11, 0.5). At their nearest, the two edges' k-points lie 0.22 Å⁻¹ apart. The least direct gap lies at a point near k = (0, 0, 0.1). Here k is in the reciprocal axes of the conventional cell."], "on_the_method": {"known_error": "On compounds with a large volume per atom in our tests, it missed measured formation enthalpies by 0.06 eV per atom and volumes by 1.7% on average. Its competing phases and elements may have used any of our builds. Put on one zero, their energies agreed within 0.13 meV per atom in nine of ten, but about one magnetic run in fifty ended in another state."}}, "run_times": {"relaxation_and_ground_state": ["The learned potential PET-MAD, first guess at the structure, which DFT may not use (10 atoms): 19 s on 4 vCPUs (AMD EPYC).", "r²SCAN+rVV10 single point, 3 runs (10 atoms): from 19 s (16 k-points) to 29 s (25 k-points, spin-polarised) on 4 vCPUs (Intel Xeon), summing to 75 s.", "r²SCAN+rVV10 relaxation, 2 runs (10 atoms): 27 s (16 k-points, 6 steps) and 49 s (25 k-points, 9 steps) on 4 vCPUs (Intel Xeon).", "r²SCAN+rVV10 relaxation (10 atoms, 100 k-points, 2 steps): 13 s on 16 vCPUs (Intel Xeon).", "r²SCAN+rVV10 single point with band energies (10 atoms, 25 k-points, bands at 53 k-points): 13 s on 16 vCPUs (Intel Xeon).", "r²SCAN+rVV10 single point with band energies, 2 runs (10 atoms, 25 k-points): 15 s (bands at 9 k-points) and 33 s (bands at 25 k-points) on 4 vCPUs (Intel Xeon).", "r²SCAN+rVV10+SOC single point with band energies, 2 runs (10 atoms, 16 k-points): 18 s (with a search for the band edges over many further k-points) and 20 s (bands at 12 k-points) on 16 vCPUs (Intel Xeon).", "Together these used 32 vCPU-minutes."]}}